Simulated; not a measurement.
{"formula": "Nd3Cu4Ge4", "space_group": "Immm", "property": "relaxed structure and formation energy", "method": {"name": "r²SCAN", "program": "our DFT code", "known_error": "On compounds of trivalent lanthanides with 4f in the core in our tests, it missed measured volumes by 1.5% and five formation enthalpies by 0.1 eV per atom on average. Its competing phases and elements may have used one too. Put on one zero, their energies agreed within 0.13 meV per atom in nine of ten, but about one magnetic run in fifty ended in another state."}, "notes": ["A learned potential took the relaxation's first steps, and DFT finished it. No distortion of lower symmetry was looked for, except any that an order of spins or orbitals brings, so the crystal may be unstable against one.", "The hull is built from a list of measured and predicted phases of these elements, in the same method. Most of those were relaxed by a learned potential and then loosely by DFT, which in a few left the potential's cell as it was.", "The states at the Fermi level are averaged over about 0.1 eV.", "A label such as Nd1 counts that element's sites, in the structure's order.", "The formation energy is relative to double hcp Nd, fcc Cu and diamond Ge.", "Our list of phases has no other structure of this formula, so none was compared.", "Nd is calculated as trivalent, with its 4f electrons held in the core, so their moment and levels are left out. Its PAW file is pslibrary's, regenerated with an added f projector that was set by agreement with VASP.", "Holding 4f in the core leaves false steps in formation energy from one lanthanide to the next. The energy above the hull mostly cancels these steps. A frozen 4f shell overstates the lanthanides' contraction. In our r²SCAN tests against measured cells, insulators' volumes were typically 2% too large with Pr or Nd and 1 to 2% too small with Dy to Tm, against 0.5% too large with Y, La or Lu."], "structure": {"cell": {"a": 4.31, "b": 6.71, "c": 14.272}, "sites": [["Nd", "2a", 0, 0, 0], ["Nd", "4j", 0.5, 0, 0.3662], ["Cu", "8l", 0, 0.3158, 0.3348], ["Ge", "4h", 0, 0.1873, 0.5], ["Ge", "4i", 0, 0, 0.2159]], "relaxed_in": "r²SCAN", "before_relaxation": {"source": "a calculated one from the Materials Project", "space_group": "Immm", "cell": {"a": 4.312, "b": 6.703, "c": 14.264}, "sites": [["Nd", "2a", 0, 0, 0], ["Nd", "4j", 0.5, 0, 0.3666], ["Cu", "8l", 0, 0.3152, 0.3342], ["Ge", "4h", 0, 0.188, 0.5], ["Ge", "4i", 0, 0, 0.2163]]}}, "values": {"formation_energy_eV_per_atom": -0.655, "energy_above_hull_meV_per_atom": 15, "band_gap_eV": 0.0, "states_at_fermi_level_per_eV_per_atom": 0.21, "unenhanced_sommerfeld_coefficient_mJ_per_K2_per_mol_of_atoms": 0.5, "density_g_per_cm3": 7.86, "volume_Å3_per_atom": 18.76, "magnetic_order_without_4f_moments": "none", "dimensions_of_bonding": 3, "is_polar": false, "nearest_neighbours_Å": {"Cu–Cu": 2.47, "Cu–Ge": 2.51, "Nd–Ge": 3.01}, "neighbours": {"Nd1": "6 Ge (4 at 3.01 and 2 at 3.08 Å), 8 Cu at 3.43 Å and 4 Nd at 3.86 Å", "Nd2": "8 Ge (2 at 3.04, 4 at 3.14 and 2 at 3.55 Å), 6 Cu (4 at 3.06 and 2 at 3.12 Å) and 3 Nd (1 at 3.82 and 2 at 3.86 Å)", "Cu": "1 Cu at 2.47 Å, 4 Ge (1 at 2.51, 2 at 2.59 and 1 at 2.71 Å) and 5 Nd (2 at 3.06, 1 at 3.12 and 2 at 3.43 Å) [2 more Cu at 3.36 Å]", "Ge1": "2 Cu at 2.51 Å, 1 Ge at 2.51 Å and 6 Nd (2 at 3.01 and 4 at 3.14 Å)", "Ge2": "6 Cu (4 at 2.59 and 2 at 2.71 Å) and 5 Nd (2 at 3.04, 1 at 3.08 and 2 at 3.55 Å)"}, "lowest_mixture_of_other_formulas": [{"formula": "NdCuGe", "space_group": "P6_3/mmc", "share_of_atoms": 0.545, "formation_energy_eV_per_atom": -0.74, "structure_is_by_analogy": true}, {"formula": "NdCu2Ge2", "space_group": "I4/mmm", "share_of_atoms": 0.455, "formation_energy_eV_per_atom": -0.586, "structure_is_from": "the Materials Project"}], "energy_above_that_mixture_meV_per_atom": 15}, "measured": ["The measured magnetic order is antiferromagnetic, with one of its two Nd sites not ordered, by neutron diffraction, on a powder (Wawrzyńska and Szytuła, Materials Science-Poland, 2006). The calculation holds the 4f electrons of Nd in the core, and so leaves out their moments.", "A real order can be non-collinear, or repeat over a longer distance than any of the few arrangements that are calculated."], "notes_on_the_results": {"notes": ["The relaxed crystal is itself among the listed phases, one from the Materials Project, and the Materials Project or the COD lists a sample in its space group.", "No lower state came from starting with parallel spins."]}, "run_times": {"relaxation_and_ground_state": ["The learned potential PET-OMat, first guess at the structure, which DFT may not use (11 atoms): 11 s on 4 vCPUs (Intel Xeon).", "Our DFT code, r²SCAN single point, 4 runs (11 atoms): from 11 s (160 k-points, light settings) to 23 s (160 k-points, spin-polarised, light settings) on 4 vCPUs (AMD EPYC), summing to 69 s.", "Our DFT code, r²SCAN single point (11 atoms, 480 k-points): 13 s on 16 vCPUs (AMD EPYC).", "Our DFT code, r²SCAN relaxation (11 atoms, 192 k-points, 5 steps): 14 s on 16 vCPUs (AMD EPYC).", "Our DFT code, r²SCAN single point with band energies (11 atoms, 240 k-points, bands at 193 k-points): 14 s on 16 vCPUs (AMD EPYC).", "Together these used 16 vCPU-minutes."]}}